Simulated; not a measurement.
{"formula": "UPuNiPt", "space_group": "F-43m", "property": "orbital make-up of the electronic states", "method": {"name": "r²SCAN, with Löwdin's projections of the states", "program": "our DFT code", "known_error": "In our tests on 61 crystals, our DFT code and VASP agreed within 0.05 eV on a centre and 1 point on a share nine times in ten, but another choice of orbitals often changes a share by 10 to 60% of itself, and typically moves a centre by 0.1 eV, or by 0.3 for an early metal's d and 0.7 for a metal's p."}, "notes": ["Our DFT code projects the states on free atoms' orbitals, made orthogonal by Löwdin's method, and our own script averages over energy, so counts and shares are approximate.", "A shell's centre is the mean energy of the middle 80% of its filled states, over all its element's atoms, and its marks are the means around their 10% and 90% points. Its count includes its share of the bonds, so a formally empty shell has one too.", "Energies are from the Fermi level, and states are counted down to −12 eV, or −17 for U 6d and Pu 6d. A shell may have gaps between its marks, so its centre is a mean and needn't be a level. Weight in a distant band can pull a mark far out, and the centre too.", "In reality the 5f states of U and Pu are much changed by spin–orbit coupling and by correlation, which are left out, so their figures are only a rough guide.", "Densities of states are of both spins, and are converged to about 5%, except beside narrow peaks and in dips. Those at the Fermi level are averaged over about 0.1 eV, so beside a steep edge they take in its tail.", "The rest of the states lies in shells that aren't named, such as most elements' outer s, or in no orbital, as between the atoms. Most metals' empty p shells aren't projected on, so their neighbours' counts and shares take in part of that weight.", "The d shells of U and Pu are wide enough to take in part of the neighbours' states, so their weight in the filled states and at the Fermi level can be too high.", "These states are calculated without spin–orbit coupling, which would split Pt 5d.", "The remaining notes are on the crystal's structure and ground state.", "A partly filled 5f shell has several states in r²SCAN, and a calculation can end in one that is up to 0.1 eV per atom above the lowest, with another gap and another ranking of the magnetic orders. In our tests, r²SCAN's volumes for metals with moments on uranium, plutonium or americium ran from 6% too small to 15% too large.", "The ground state's moments on uranium and plutonium are the spins alone, without the orbital moments that spin–orbit coupling brings. The real moments on uranium and plutonium, and their order, may be quite different, and in many such metals they vanish.", "r²SCAN can give a metal moments that are too large, or that the real one lacks, and can choose the wrong order."], "caution": "The crystal's structure or ground state is in some doubt; see the notes after the results.", "structure": {"cell": {"a": 6.569}, "sites": [["U", "4a", 0, 0, 0], ["Pu", "4c", 0.25, 0.25, 0.25], ["Ni", "4b", 0.5, 0.5, 0.5], ["Pt", "4d", 0.75, 0.75, 0.75]], "relaxed_in": "r²SCAN", "starting_structure": "a calculated one from the Alexandria database"}, "values": {"filled_shells": {"U 6d": {"electrons_per_atom": 2.8, "centre_eV": -3.16, "lower_mark_eV": -5.3, "upper_mark_eV": -1.0}, "U 5f": {"electrons_per_atom": 3.0, "centre_eV": -1.23, "lower_mark_eV": -3.6, "upper_mark_eV": -0.2}, "Pu 6d": {"electrons_per_atom": 2.6, "centre_eV": -2.88, "lower_mark_eV": -5.3, "upper_mark_eV": -0.8}, "Pu 5f": {"electrons_per_atom": 5.5, "centre_eV": -1.2, "lower_mark_eV": -2.4, "upper_mark_eV": -0.4}, "Ni 3d": {"electrons_per_atom": 8.8, "centre_eV": -1.76, "lower_mark_eV": -3.0, "upper_mark_eV": -1.0}, "Pt 5d": {"electrons_per_atom": 8.6, "centre_eV": -4.22, "lower_mark_eV": -5.1, "upper_mark_eV": -2.2}}, "states_at_the_fermi_level_per_eV_per_atom": 0.89, "mean_states_per_eV_per_atom_in_ranges_from_the_fermi_level": {"−1.5 to 0 eV": 1.72, "−0.3 to 0 eV": 0.86, "0 to 0.3 eV": 1.41, "0 to 1.5 eV": 2.0}, "shares_at_the_fermi_level_percent": {"Pu 5f": 40, "U 5f": 29, "Pu 6d": 7, "U 6d": 6, "Ni 3d": 5, "Pt 5d": 4, "the rest": 8}, "states_at_the_fermi_level_per_eV_per_atom_of_its_element": {"U 6d": 0.23, "U 5f": 1.04, "Pu 6d": 0.26, "Pu 5f": 1.43, "Ni 3d": 0.18, "Pt 5d": 0.13}}, "ground_state": {"method": "r²SCAN", "program": "our DFT code", "energy_above_hull_meV_per_atom": 137, "magnetic_order": "antiferromagnetic"}, "notes_on_the_results": {"notes": ["Within 1.5 eV of the Fermi level the density of states, per eV and atom and averaged over about 0.1 eV, is highest (3.34) at the lower end of that range. Within 1.5 eV of the Fermi level it is lowest (0.81) at −0.25 eV.", "The remaining notes are on the crystal's structure and ground state.", "In its magnetic order, a distortion strains the crystal by up to 0.8% and shifts atoms by up to 0.02 Å, which is averaged out in the structure that is given.", "DFT can miss strong correlation in the 5f bands of uranium and plutonium, so the real states at the Fermi level may be quite different.", "Spin–orbit coupling takes the ground state's density of states at the Fermi level from 0.89 to 1.41 per eV per atom. So large a change may come from a sharp peak, and is then unreliable."]}, "run_times": {"this_property": ["Our DFT code, r²SCAN single point with density of states (8 atoms, 9×9×9 k-mesh, 17×17×17 k-mesh for the density of states, spin-polarised): 2.8 min on 16 vCPUs (Intel Xeon)."]}}